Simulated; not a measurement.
{"formula": "Y3NiAl3", "space_group": "C2/m", "property": "Bader charges", "method": {"name": "r²SCAN, with Bader's analysis of the density", "program": "our DFT code", "known_error": "In our tests on over 100 crystals, our DFT code's and VASP's mean charges of an element differed by 0.01 e in the median, and by about 0.3 e at most, in perchlorates, where our DFT code's match a calculation with all the electrons."}, "notes": ["Sites are numbered by element in the order of the structure's list, and are given only where an element's atoms differ by 0.05 e or more.", "A Bader charge is not an oxidation state: in a salt it's usually smaller, and in an alloy it also counts how the atoms share the space.", "Our own script averages the atoms' charges, and gives any maximum of the density on a bond between two like atoms of a non-metal or metalloid to those atoms.", "Electrons between the atoms, as in an electride, count as an atom's unless the density has a maximum there."], "caution": "The crystal's structure or ground state is in some doubt; see the notes after the results.", "structure": {"cell": {"a": 11.326, "b": 3.839, "c": 15.035, "beta": 107.44}, "sites": [["Y", "4i", 0.0182, 0, 0.3879], ["Y", "4i", 0.1211, 0, 0.9215], ["Y", "4i", 0.2437, 0, 0.2406], ["Ni", "4i", 0.2863, 0, 0.6228], ["Al", "4i", 0.3151, 0, 0.4619], ["Al", "4i", 0.4004, 0, 0.9226], ["Al", "4i", 0.4734, 0, 0.7676]], "relaxed_in": "r²SCAN", "starting_structure": "a calculated one from the Alexandria database"}, "values": {"mean_charges_e": {"Y": 1.48, "Ni": -2.51, "Al": -0.64}, "charges_of_unlike_sites_e": {"Y1": 1.52, "Y2": 1.4, "Y3": 1.52, "Al1": 0.48, "Al2": -1.38, "Al3": -1.03}, "mean_basin_volumes_Å3": {"Y": 18.1, "Ni": 26.7, "Al": 24.9}}, "ground_state": {"method": "r²SCAN", "program": "our DFT code", "energy_above_hull_meV_per_atom": 46, "magnetic_order": "antiferromagnetic", "kind_of_order_is_decided_in_this_method": false}, "notes_on_the_results": {"notes": ["The remaining notes are on the crystal's structure and ground state.", "The magnetic order is undecided, since the lowest states are too close to rank with confidence. DFT often gives a metal weak moments that the real one lacks, so this one's may not be real."]}, "run_times": {"this_property": ["Our DFT code, r²SCAN single point with Bader charges (28 atoms, 196 k-points, spin-polarised): 3.7 min on 16 vCPUs (AMD EPYC)."]}}